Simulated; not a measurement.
{"material": "CaSn₃ on H-terminated diamond(111)", "family": "contacts to diamond", "design": {"semiconductor": "diamond", "face": "(111)", "contact": "CaSn3", "termination": "H"}, "name": "CaSn₃ on H-terminated diamond(111)", "semiconductor": "diamond", "semiconductor_face": "(111)", "contact": "CaSn3", "contact_structure": "relaxed from COD 5910066", "contact_space_group": "Pm-3m", "spin": "none, so any magnetic order is left out", "terminating_element": "H", "segregated_element": null, "method": "Periodic cells of alternating semiconductor and contact, each with two interfaces and its own orientation of the contact, which takes the strain. The learned potential PET-MAD chose each cell's endings and arrangement. Our DFT code then relaxed all but the semiconductor's middle in r²SCAN (PAW, 480 eV). A barrier joins r²SCAN's Fermi level to the bulk's HSE06 band edges through the electrostatic potential in that middle, with spin–orbit coupling in the valence edge. It and the interface energy are means of the cell's two interfaces. The interface energy is against the bulk semiconductor and the strained contact, whose strain energy is the learned potential's, at the chemical potentials given, which are in the middle of any range that is left free, and against the pure element for any added atoms. That with no reservoir has each cell at the potentials that favour it least, of those that the two crystals allow. A relaxation has settled once its forces are under 0.12 eV/Å and the next step promises under 0.03 eV, or once they are under 0.35 eV/Å and two steps have gained under 0.03 eV.", "check_against_measurements": {"summary": "This method failed its comparison with measurements on such contacts. Against published hole barriers of 38 contacts on bare or terminated diamond, it was 0.62 eV off (root mean square), and 0.31 eV too high on average. The difference between two contacts or terminations was 0.66 eV off, which ties with the 0.67 eV of predicting none. Compounds and interface energies are unchecked. That comparison came before terminated faces were made to keep their order, and a rerun of most of those cases was no better. The calculated gap is 5.30 eV, against a measured 5.47 (as quoted by Baumann and Nemanich, Journal of Applied Physics 83, 2072, 1998). So these values are this method's, and aren't known to be a real contact's.", "properties": {}}, "notes": ["the interface energy includes the added atoms' binding, against their own gas or crystal, so it can be negative", "every interface is clean and at 0 K; the search lets the outer 3 to 4 Å of each crystal mix, which for a reactive metal can take up most or all of the contact, as that may be only 11 Å thick", "the search is short and can miss the lowest arrangement, and the barriers have no image lowering or band bending", "the k-mesh is shifted to leave out the zone's centre, so states at a band's very edge aren't sampled; a negative barrier means that the Fermi level lies in the band, and its size is rough", "VASP supplied the band edges' small steps from the k-mesh to the true extrema, and the spin–orbit shift", "each face has one terminating atom for each of its outer atoms, and the search favoured arrangements that keep that layer on it under the contact"], "electron_barrier_eV": 4.69, "hole_barrier_eV": 0.6, "hse06_band_gap_eV": 5.3, "interface_energy_J_per_m2": -0.5, "interface_energy_with_no_reservoir_J_per_m2": -0.5, "values_are": "means over the cells", "cells_without_a_result": 0, "barrier_standard_error_eV": 0.1, "barrier_standard_error_is": "from the 0.14 eV by which such a contact's cells usually scatter", "chemical_potentials_against_the_elements_eV": {"C": 0.0, "Ca": -0.9, "Sn": -0.3}, "cells": [{"contact_face": "(111)", "contact_strains_percent": [-0.6, -0.6], "area_angstrom2": 38.4, "formula": "C140H14Ca6Sn18", "electron_barrier_eV": 4.69, "hole_barrier_eV": 0.6, "interface_energy_J_per_m2": -0.5, "k_mesh": [6, 6, 1], "largest_force_eV_per_angstrom": 0.314, "relaxation_settled": true, "thickest_mixed_layer_angstrom": 0.0, "contact_atoms": 24, "contact_atoms_over_3.6_angstrom_from_the_semiconductors": 24, "structure_from_the_learned_potential": {"lattice_angstrom": [[-1.259, 6.541, 0.0], [-5.035, -4.361, 0.0], [0.243, 1.032, 41.397]], "species": ["Sn", "Sn", "Ca", "Sn", "Ca", "Sn", "Sn", "Sn", "H", "H", "H", "H", "H", "H", "H", "C", "C", "C", "C", "C", "C", "C", "C", "C", "C", "C", "C", "C", "C", "C", "C", "C", "C", "C", "C", "C", "C", "C", "C", "C", "C", "C", "C", "C", "C", "C", "C", "C", "C", "C", "C", "C", "C", "C", "C", "C", "C", "C", "C", "C", "C", "C", "C", "C", "C", "C", "C", "C", "C", "C", "C", "C", "C", "C", "C", "C", "C", "C", "C", "C", "C", "C", "C", "C", "C", "C", "C", "C", "C", "C", "C", "C", "C", "C", "C", "C", "C", "C", "C", "C", "C", "C", "C", "C", "C", "C", "C", "C", "C", "C", "C", "C", "C", "C", "C", "C", "C", "C", "C", "C", "C", "C", "C", "C", "C", "C", "C", "C", "C", "C", "C", "C", "C", "C", "C", "C", "C", "C", "C", "C", "C", "C", "C", "C", "C", "C", "C", "C", "C", "C", "C", "C", "C", "C", "C", "H", "H", "H", "H", "H", "H", "H", "Sn", "Sn", "Ca", "Sn", "Sn", "Ca", "Sn", "Sn", "Sn", "Sn", "Sn", "Ca", "Sn", "Sn", "Sn", "Ca"], "cartesian_positions_angstrom": [[-4.378, -3.126, -17.56], [-2.398, 2.252, -17.438], [-4.969, 0.158, -17.76], [-1.809, -0.908, -17.422], [-3.893, 3.698, -14.869], [-0.674, 2.716, -14.852], [-2.92, 0.506, -14.821], [-1.278, 5.804, -14.832], [-1.258, 6.536, -11.603], [-5.026, 0.003, -11.605], [-1.259, 2.19, -11.602], [-3.786, -2.172, -11.602], [-3.781, 2.193, -11.61], [-2.513, -0.001, -11.601], [-2.502, 4.373, -11.606], [-5.037, -4.356, -10.503], [-5.037, 0.007, -10.503], [-1.261, 2.186, -10.501], [-3.778, -2.175, -10.499], [-2.518, 0.004, -10.5], [-3.778, 2.189, -10.508], [-2.518, 4.368, -10.503], [-1.259, 0.731, -10.017], [-2.518, -1.449, -10.012], [-2.519, 2.913, -10.018], [-5.038, -1.447, -10.018], [-1.26, 5.093, -10.014], [-3.777, 0.735, -10.02], [-5.036, 2.91, -10.022], [-1.264, 0.73, -8.47], [-2.525, 2.913, -8.469], [-5.041, -1.448, -8.468], [-2.525, -1.45, -8.462], [-1.27, 5.091, -8.464], [-3.783, 0.733, -8.472], [-5.041, 2.911, -8.473], [-5.045, 1.457, -7.96], [-1.266, 3.637, -7.954], [-3.783, -0.72, -7.955], [-1.266, -0.722, -7.95], [-3.784, 3.636, -7.953], [-5.04, -2.902, -7.958], [-2.524, 1.459, -7.955], [-5.035, 1.454, -6.421], [-3.781, -0.719, -6.418], [-1.26, -0.721, -6.411], [-3.777, 3.637, -6.416], [-2.519, 1.459, -6.419], [-5.036, -2.905, -6.421], [-1.257, 3.634, -6.414], [0.004, 0.004, -5.903], [-1.258, 2.178, -5.901], [-2.522, 0.007, -5.903], [-3.779, -2.176, -5.905], [-3.778, 2.184, -5.904], [-5.037, 0.004, -5.9], [-2.518, 4.363, -5.904], [-2.52, -0.006, -4.364], [-3.78, 2.181, -4.364], [-1.259, 2.178, -4.364], [-6.295, 2.182, -4.364], [-2.523, 4.36, -4.366], [-5.041, -0.002, -4.364], [-3.784, -2.181, -4.364], [-5.04, -1.453, -3.852], [-1.265, 5.089, -3.85], [-3.78, 0.726, -3.847], [-5.037, 2.908, -3.853], [-1.261, 0.722, -3.849], [-2.517, 2.906, -3.849], [-2.525, -1.458, -3.849], [-5.036, -1.454, -2.313], [-1.259, 5.088, -2.313], [-3.777, 0.727, -2.313], [-5.036, 2.907, -2.313], [-1.259, 0.727, -2.313], [-2.518, 2.907, -2.313], [-2.518, -1.454, -2.313], [-3.777, -0.727, -1.799], [-5.036, 1.454, -1.799], [-2.518, 1.454, -1.799], [-3.777, 3.634, -1.799], [-5.036, -2.907, -1.799], [-1.259, 3.634, -1.799], [-1.259, -0.727, -1.799], [-3.777, -0.727, -0.257], [-5.036, 1.454, -0.257], [-2.518, 1.454, -0.257], [-3.777, 3.634, -0.257], [-5.036, -2.907, -0.257], [-1.259, 3.634, -0.257], [-1.259, -0.727, -0.257], [-2.518, 0.0, 0.257], [-3.777, 2.18, 0.257], [-1.259, 2.18, 0.257], [-2.518, 4.361, 0.257], [-3.777, -2.18, 0.257], [-5.036, 0.0, 0.257], [-1.259, 6.541, 0.257], [-2.518, 0.0, 1.799], [-3.777, 2.18, 1.799], [-1.259, 2.18, 1.799], [-2.518, 4.361, 1.799], [-3.777, -2.18, 1.799], [-5.036, 0.0, 1.799], [-1.259, 6.541, 1.799], [-1.259, 0.727, 2.313], [-2.518, 2.907, 2.313], [-5.036, -1.454, 2.313], [-1.259, 5.088, 2.313], [-2.518, -1.454, 2.313], [-3.777, 0.727, 2.313], [-5.036, 2.907, 2.313], [-1.257, 0.727, 3.851], [-2.522, 2.911, 3.85], [-5.038, -1.455, 3.849], [-1.254, 5.086, 3.85], [-2.512, -1.452, 3.85], [-3.773, 0.724, 3.85], [-5.033, 2.908, 3.85], [-1.252, -0.726, 4.362], [-1.26, 3.633, 4.364], [-5.031, 1.452, 4.361], [-3.776, -0.73, 4.359], [-2.516, 1.456, 4.358], [-5.034, -2.908, 4.364], [-3.777, 3.638, 4.364], [-1.254, -0.727, 5.901], [-5.031, 1.454, 5.901], [-1.258, 3.631, 5.904], [-2.515, 1.456, 5.898], [-3.776, -0.726, 5.899], [-5.031, -2.904, 5.904], [-3.776, 3.638, 5.903], [-2.514, 4.362, 6.42], [-1.256, 2.177, 6.42], [-5.034, -0.001, 6.416], [-6.29, 2.182, 6.416], [-2.514, -0.001, 6.413], [-3.774, 2.182, 6.42], [-3.774, -2.177, 6.424], [-2.514, 4.362, 7.962], [-1.255, 2.182, 7.963], [-5.035, 0.002, 7.96], [-2.514, -0.003, 7.956], [-3.773, 2.182, 7.964], [-6.293, 2.179, 7.957], [-3.771, -2.179, 7.967], [-3.773, 0.727, 8.443], [-1.257, 0.727, 8.439], [-1.257, 5.088, 8.445], [-5.034, 2.906, 8.441], [-2.514, 2.908, 8.445], [-2.512, -1.453, 8.444], [-5.032, -1.451, 8.44], [-3.778, 0.729, 9.545], [-1.259, 0.723, 9.543], [-1.258, 5.089, 9.546], [-5.029, 2.91, 9.543], [-2.518, 2.914, 9.547], [-2.506, -1.459, 9.547], [-5.029, -1.443, 9.544], [-3.442, -0.402, 12.8], [-1.741, 5.166, 12.757], [-1.034, 1.919, 12.763], [-4.154, 3.072, 12.802], [-1.644, 0.052, 15.393], [-4.817, 1.108, 15.652], [-2.301, 3.31, 15.425], [-4.125, -2.141, 15.398], [-0.399, 3.692, 18.412], [-2.856, 1.552, 18.333], [0.269, 0.407, 18.401], [-2.287, -1.72, 18.101], [-4.165, 3.026, 20.937], [-1.651, 5.122, 20.949], [-3.525, -0.398, 20.969], [-1.077, 1.83, 21.186]]}, "structure_relaxed_in_r2scan": {"lattice_angstrom": [[-1.259, 6.541, 0.0], [-5.035, -4.361, 0.0], [0.34, 1.29, 41.748]], "species": ["Sn", "Sn", "Ca", "Sn", "Ca", "Sn", "Sn", "Sn", "H", "H", "H", "H", "H", "H", "H", "C", "C", "C", "C", "C", "C", "C", "C", "C", "C", "C", "C", "C", "C", "C", "C", "C", "C", "C", "C", "C", "C", "C", "C", "C", "C", "C", "C", "C", "C", "C", "C", "C", "C", "C", "C", "C", "C", "C", "C", "C", "C", "C", "C", "C", "C", "C", "C", "C", "C", "C", "C", "C", "C", "C", "C", "C", "C", "C", "C", "C", "C", "C", "C", "C", "C", "C", "C", "C", "C", "C", "C", "C", "C", "C", "C", "C", "C", "C", "C", "C", "C", "C", "C", "C", "C", "C", "C", "C", "C", "C", "C", "C", "C", "C", "C", "C", "C", "C", "C", "C", "C", "C", "C", "C", "C", "C", "C", "C", "C", "C", "C", "C", "C", "C", "C", "C", "C", "C", "C", "C", "C", "C", "C", "C", "C", "C", "C", "C", "C", "C", "C", "C", "C", "C", "C", "C", "C", "C", "C", "H", "H", "H", "H", "H", "H", "H", "Sn", "Sn", "Ca", "Sn", "Sn", "Ca", "Sn", "Sn", "Sn", "Sn", "Sn", "Ca", "Sn", "Sn", "Sn", "Ca"], "cartesian_positions_angstrom": [[-4.376, -3.26, -17.586], [-2.448, 2.181, -17.492], [-5.012, -0.012, -17.8], [-1.825, -1.023, -17.667], [-3.745, 3.959, -14.875], [-0.624, 2.768, -14.853], [-3.064, 0.696, -14.895], [-1.178, 6.06, -14.981], [-1.269, 6.532, -11.62], [-5.044, -0.005, -11.621], [-1.27, 2.173, -11.612], [-3.792, -2.184, -11.621], [-3.789, 2.17, -11.623], [-2.526, -0.003, -11.619], [-2.522, 4.356, -11.622], [-5.044, -4.37, -10.517], [-5.045, -0.005, -10.518], [-1.27, 2.174, -10.509], [-3.786, -2.185, -10.515], [-2.526, -0.006, -10.515], [-3.788, 2.174, -10.518], [-2.53, 4.354, -10.516], [-1.266, 0.719, -10.027], [-2.528, -1.46, -10.027], [-2.531, 2.901, -10.028], [-5.045, -1.459, -10.027], [-1.27, 5.079, -10.029], [-3.786, 0.72, -10.03], [-5.046, 2.902, -10.03], [-1.261, 0.724, -8.479], [-2.519, 2.901, -8.48], [-5.042, -1.458, -8.479], [-2.524, -1.458, -8.477], [-1.264, 5.084, -8.48], [-3.782, 0.722, -8.48], [-5.038, 2.902, -8.481], [-5.041, 1.449, -7.967], [-1.263, 3.631, -7.966], [-3.783, -0.731, -7.968], [-1.264, -0.731, -7.969], [-3.778, 3.627, -7.971], [-5.036, -2.912, -7.966], [-2.522, 1.447, -7.967], [-5.045, 1.447, -6.424], [-3.785, -0.732, -6.425], [-1.269, -0.732, -6.426], [-3.785, 3.631, -6.428], [-2.526, 1.452, -6.424], [-5.044, -2.913, -6.424], [-1.267, 3.627, -6.424], [-0.009, -0.007, -5.91], [-1.266, 2.174, -5.906], [-2.527, -0.003, -5.91], [-3.785, -2.186, -5.909], [-3.786, 2.177, -5.912], [-5.044, -0.007, -5.909], [-2.526, 4.355, -5.911], [-2.518, -0.001, -4.367], [-3.778, 2.181, -4.37], [-1.26, 2.181, -4.365], [-6.295, 2.183, -4.368], [-2.52, 4.361, -4.369], [-5.039, 0.004, -4.367], [-3.78, -2.181, -4.367], [-5.037, -1.451, -3.854], [-1.263, 5.09, -3.855], [-3.777, 0.727, -3.855], [-5.035, 2.907, -3.854], [-1.26, 0.727, -3.854], [-2.52, 2.907, -3.854], [-2.52, -1.455, -3.854], [-5.036, -1.454, -2.313], [-1.259, 5.088, -2.313], [-3.777, 0.727, -2.313], [-5.036, 2.907, -2.313], [-1.259, 0.727, -2.313], [-2.518, 2.907, -2.313], [-2.518, -1.454, -2.313], [-3.777, -0.727, -1.799], [-5.036, 1.454, -1.799], [-2.518, 1.454, -1.799], [-3.777, 3.634, -1.799], [-5.036, -2.907, -1.799], [-1.259, 3.634, -1.799], [-1.259, -0.727, -1.799], [-3.777, -0.727, -0.257], [-5.036, 1.454, -0.257], [-2.518, 1.454, -0.257], [-3.777, 3.634, -0.257], [-5.036, -2.907, -0.257], [-1.259, 3.634, -0.257], [-1.259, -0.727, -0.257], [-2.518, 0.0, 0.257], [-3.777, 2.18, 0.257], [-1.259, 2.18, 0.257], [-2.518, 4.361, 0.257], [-3.777, -2.18, 0.257], [-5.036, 0.0, 0.257], [-1.259, 6.541, 0.257], [-2.518, 0.0, 1.799], [-3.777, 2.18, 1.799], [-1.259, 2.18, 1.799], [-2.518, 4.361, 1.799], [-3.777, -2.18, 1.799], [-5.036, 0.0, 1.799], [-1.259, 6.541, 1.799], [-1.259, 0.727, 2.313], [-2.518, 2.907, 2.313], [-5.036, -1.454, 2.313], [-1.259, 5.088, 2.313], [-2.518, -1.454, 2.313], [-3.777, 0.727, 2.313], [-5.036, 2.907, 2.313], [-1.263, 0.726, 3.854], [-2.521, 2.907, 3.856], [-5.04, -1.453, 3.854], [-1.263, 5.086, 3.855], [-2.52, -1.453, 3.855], [-3.781, 0.725, 3.856], [-5.038, 2.907, 3.854], [-1.26, -0.726, 4.374], [-1.261, 3.633, 4.374], [-5.04, 1.453, 4.371], [-3.78, -0.729, 4.372], [-2.52, 1.453, 4.371], [-5.038, -2.907, 4.368], [-3.78, 3.634, 4.373], [-1.267, -0.728, 5.917], [-5.04, 1.45, 5.913], [-1.265, 3.631, 5.917], [-2.527, 1.452, 5.913], [-3.785, -0.727, 5.914], [-5.04, -2.908, 5.911], [-3.782, 3.63, 5.915], [-2.523, 4.358, 6.421], [-1.265, 2.175, 6.42], [-5.042, -0.002, 6.422], [-6.299, 2.178, 6.42], [-2.526, -0.0, 6.422], [-3.784, 2.177, 6.422], [-3.781, -2.182, 6.419], [-2.523, 4.358, 7.97], [-1.266, 2.18, 7.972], [-5.041, -0.002, 7.97], [-2.525, -0.004, 7.972], [-3.783, 2.18, 7.969], [-6.302, 2.177, 7.971], [-3.782, -2.183, 7.969], [-3.783, 0.726, 8.46], [-1.267, 0.726, 8.459], [-1.264, 5.084, 8.463], [-5.043, 2.904, 8.46], [-2.524, 2.905, 8.464], [-2.523, -1.458, 8.464], [-5.041, -1.456, 8.462], [-3.783, 0.725, 9.564], [-1.265, 0.72, 9.567], [-1.264, 5.089, 9.566], [-5.045, 2.904, 9.563], [-2.525, 2.908, 9.57], [-2.524, -1.459, 9.567], [-5.037, -1.454, 9.567], [-3.645, -0.596, 12.813], [-1.771, 4.943, 12.88], [-1.192, 1.646, 12.776], [-4.303, 2.817, 12.77], [-1.607, -0.006, 15.579], [-4.731, 1.176, 15.706], [-2.214, 3.332, 15.49], [-4.107, -2.145, 15.407], [-0.41, 3.695, 18.408], [-2.884, 1.502, 18.498], [0.229, 0.387, 18.527], [-2.316, -1.798, 18.298], [-4.107, 3.152, 21.251], [-1.595, 5.327, 21.153], [-3.447, -0.152, 21.154], [-0.954, 2.076, 21.335]]}}, {"contact_face": "(111)", "contact_strains_percent": [-0.6, -0.6], "area_angstrom2": 38.4, "formula": "C154H14Ca5Sn15", "electron_barrier_eV": 4.69, "hole_barrier_eV": 0.6, "interface_energy_J_per_m2": -0.51, "k_mesh": [6, 6, 1], "largest_force_eV_per_angstrom": 0.347, "relaxation_settled": true, "thickest_mixed_layer_angstrom": 0.0, "contact_atoms": 20, "contact_atoms_over_3.6_angstrom_from_the_semiconductors": 20, "structure_from_the_learned_potential": {"lattice_angstrom": [[-1.259, 6.541, 0.0], [-5.035, -4.361, 0.0], [-2.403, -1.234, 40.721]], "species": ["Sn", "Sn", "Sn", "Ca", "Ca", "Sn", "Sn", "Sn", "H", "H", "H", "H", "H", "H", "H", "C", "C", "C", "C", "C", "C", "C", "C", "C", "C", "C", "C", "C", "C", "C", "C", "C", "C", "C", "C", "C", "C", "C", "C", "C", "C", "C", "C", "C", "C", "C", "C", "C", "C", "C", "C", "C", "C", "C", "C", "C", "C", "C", "C", "C", "C", "C", "C", "C", "C", "C", "C", "C", "C", "C", "C", "C", "C", "C", "C", "C", "C", "C", "C", "C", "C", "C", "C", "C", "C", "C", "C", "C", "C", "C", "C", "C", "C", "C", "C", "C", "C", "C", "C", "C", "C", "C", "C", "C", "C", "C", "C", "C", "C", "C", "C", "C", "C", "C", "C", "C", "C", "C", "C", "C", "C", "C", "C", "C", "C", "C", "C", "C", "C", "C", "C", "C", "C", "C", "C", "C", "C", "C", "C", "C", "C", "C", "C", "C", "C", "C", "C", "C", "C", "C", "C", "C", "C", "C", "C", "C", "C", "C", "C", "C", "C", "C", "C", "C", "C", "C", "C", "C", "C", "H", "H", "H", "H", "H", "H", "H", "Sn", "Sn", "Sn", "Ca", "Ca", "Sn", "Sn", "Sn", "Sn", "Ca", "Sn", "Sn"], "cartesian_positions_angstrom": [[-5.102, -0.485, -17.68], [-2.466, 1.727, -17.595], [-4.461, -3.698, -17.441], [-3.216, 5.006, -17.649], [-4.344, 1.032, -14.958], [-1.083, 0.347, -14.816], [-1.922, 3.368, -14.896], [-3.648, -2.208, -14.753], [-0.0, 0.006, -11.603], [-2.521, 4.36, -11.607], [-1.25, 2.18, -11.604], [-5.045, -0.011, -11.608], [-2.519, -0.009, -11.605], [-3.768, 2.194, -11.608], [-3.775, -2.179, -11.601], [-0.002, 0.001, -10.5], [-1.255, 2.182, -10.501], [-2.515, 4.36, -10.504], [-3.775, 2.182, -10.504], [-2.522, -0.002, -10.502], [-5.038, -0.001, -10.504], [-3.774, -2.181, -10.5], [-1.26, 5.09, -10.014], [-1.263, 0.726, -10.018], [-5.036, 2.907, -10.015], [-5.031, -1.453, -10.015], [-3.779, 0.729, -10.018], [-2.516, 2.908, -10.018], [-2.516, -1.454, -10.014], [-1.256, 5.09, -8.474], [-2.517, 2.908, -8.476], [-2.516, -1.45, -8.473], [-1.254, 0.728, -8.476], [-5.032, 2.91, -8.474], [-3.774, 0.729, -8.477], [-5.036, -1.451, -8.473], [-3.773, 3.639, -7.961], [-2.513, 1.454, -7.961], [-3.775, -0.723, -7.959], [-1.257, -0.727, -7.962], [-5.032, 1.454, -7.96], [-1.26, 3.637, -7.962], [-5.032, -2.906, -7.957], [-2.523, 1.453, -6.42], [-3.776, -0.73, -6.418], [-3.779, 3.635, -6.418], [-1.262, -0.732, -6.417], [-5.038, 1.448, -6.418], [-5.04, -2.909, -6.415], [-1.259, 3.632, -6.42], [-1.263, 2.178, -5.904], [-0.001, -0.002, -5.905], [-2.519, 4.355, -5.908], [-5.034, -0.004, -5.903], [-3.781, -2.181, -5.906], [-2.521, 0.001, -5.906], [-3.782, 2.18, -5.906], [-1.26, 2.187, -4.364], [-5.036, -0.001, -4.363], [-6.297, 2.183, -4.364], [-3.776, -2.178, -4.366], [-2.514, 0.003, -4.367], [-2.516, 4.366, -4.367], [-3.78, 2.179, -4.366], [-5.034, -1.454, -3.854], [-1.256, 5.091, -3.853], [-3.776, 0.724, -3.851], [-5.037, 2.91, -3.854], [-1.259, 0.734, -3.854], [-2.522, 2.909, -3.853], [-2.518, -1.45, -3.854], [-5.036, -1.454, -2.313], [-1.259, 5.088, -2.313], [-3.777, 0.727, -2.313], [-5.036, 2.907, -2.313], [-1.259, 0.727, -2.313], [-2.518, 2.907, -2.313], [-2.518, -1.454, -2.313], [-3.777, -0.727, -1.799], [-5.036, 1.454, -1.799], [-2.518, 1.454, -1.799], [-3.777, 3.634, -1.799], [-5.036, -2.907, -1.799], [-1.259, 3.634, -1.799], [-1.259, -0.727, -1.799], [-3.777, -0.727, -0.257], [-5.036, 1.454, -0.257], [-2.518, 1.454, -0.257], [-3.777, 3.634, -0.257], [-5.036, -2.907, -0.257], [-1.259, 3.634, -0.257], [-1.259, -0.727, -0.257], [-2.518, 0.0, 0.257], [-3.777, 2.18, 0.257], [-1.259, 2.18, 0.257], [-2.518, 4.361, 0.257], [-3.777, -2.18, 0.257], [-5.036, 0.0, 0.257], [-1.259, 6.541, 0.257], [-2.518, 0.0, 1.799], [-3.777, 2.18, 1.799], [-1.259, 2.18, 1.799], [-2.518, 4.361, 1.799], [-3.777, -2.18, 1.799], [-5.036, 0.0, 1.799], [-1.259, 6.541, 1.799], [-1.259, 0.727, 2.313], [-2.518, 2.907, 2.313], [-5.036, -1.454, 2.313], [-1.259, 5.088, 2.313], [-2.518, -1.454, 2.313], [-3.777, 0.727, 2.313], [-5.036, 2.907, 2.313], [-1.259, 0.729, 3.852], [-2.515, 2.906, 3.855], [-5.034, -1.452, 3.856], [-1.258, 5.085, 3.851], [-2.518, -1.458, 3.855], [-3.776, 0.726, 3.852], [-5.035, 2.904, 3.852], [-5.034, 1.45, 4.367], [-2.52, 1.452, 4.367], [-1.258, -0.727, 4.365], [-3.774, -0.726, 4.366], [-5.034, -2.907, 4.367], [-1.258, 3.634, 4.368], [-3.776, 3.629, 4.368], [-3.776, -0.725, 5.909], [-2.518, 1.454, 5.907], [-5.037, 1.452, 5.906], [-1.26, -0.724, 5.906], [-5.036, -2.903, 5.906], [-1.259, 3.633, 5.908], [-3.777, 3.636, 5.905], [0.0, 0.003, 6.418], [-1.26, 2.181, 6.421], [-5.037, 0.001, 6.42], [-3.776, -2.181, 6.418], [-3.779, 2.182, 6.416], [-2.519, 4.363, 6.416], [-2.516, 0.002, 6.423], [-0.0, 0.003, 7.96], [-3.774, 2.182, 7.96], [-1.26, 2.184, 7.962], [-3.776, -2.18, 7.958], [-5.036, 0.002, 7.961], [-2.518, 4.361, 7.958], [-2.517, 0.005, 7.963], [-1.257, 0.731, 8.479], [-5.033, 2.908, 8.475], [-2.516, -1.452, 8.474], [-1.259, 5.089, 8.471], [-3.778, 0.728, 8.474], [-5.034, -1.452, 8.473], [-2.517, 2.911, 8.475], [-1.264, 0.729, 10.019], [-1.261, 5.085, 10.013], [-3.782, 0.724, 10.014], [-2.522, -1.451, 10.016], [-5.04, 2.904, 10.016], [-5.039, -1.452, 10.015], [-2.52, 2.908, 10.018], [-5.04, 1.451, 10.504], [-3.781, -0.728, 10.503], [-1.259, -0.727, 10.496], [-2.525, 1.454, 10.501], [-5.039, -2.906, 10.498], [-3.78, 3.636, 10.498], [-1.262, 3.635, 10.505], [-5.042, 1.448, 11.606], [-3.778, -0.725, 11.605], [-1.261, -0.728, 11.598], [-2.525, 1.459, 11.603], [-5.044, -2.906, 11.601], [-3.764, 3.634, 11.601], [-1.264, 3.637, 11.608], [-1.746, -0.612, 14.811], [-2.34, 2.369, 14.794], [-4.876, 0.345, 14.907], [-4.143, -2.902, 14.946], [-1.928, 4.352, 17.642], [-1.272, 1.084, 17.466], [-4.368, 2.124, 17.647], [-3.772, -1.036, 17.574], [-6.054, 1.785, 20.358], [-2.882, 0.636, 20.351], [-3.667, 3.902, 20.398], [-5.547, -1.381, 20.324]]}, "structure_relaxed_in_r2scan": {"lattice_angstrom": [[-1.259, 6.541, 0.0], [-5.035, -4.361, 0.0], [-2.487, -1.528, 40.996]], "species": ["Sn", "Sn", "Sn", "Ca", "Ca", "Sn", "Sn", "Sn", "H", "H", "H", "H", "H", "H", "H", "C", "C", "C", "C", "C", "C", "C", "C", "C", "C", "C", "C", "C", "C", "C", "C", "C", "C", "C", "C", "C", "C", "C", "C", "C", "C", "C", "C", "C", "C", "C", "C", "C", "C", "C", "C", "C", "C", "C", "C", "C", "C", "C", "C", "C", "C", "C", "C", "C", "C", "C", "C", "C", "C", "C", "C", "C", "C", "C", "C", "C", "C", "C", "C", "C", "C", "C", "C", "C", "C", "C", "C", "C", "C", "C", "C", "C", "C", "C", "C", "C", "C", "C", "C", "C", "C", "C", "C", "C", "C", "C", "C", "C", "C", "C", "C", "C", "C", "C", "C", "C", "C", "C", "C", "C", "C", "C", "C", "C", "C", "C", "C", "C", "C", "C", "C", "C", "C", "C", "C", "C", "C", "C", "C", "C", "C", "C", "C", "C", "C", "C", "C", "C", "C", "C", "C", "C", "C", "C", "C", "C", "C", "C", "C", "C", "C", "C", "C", "C", "C", "C", "C", "C", "C", "H", "H", "H", "H", "H", "H", "H", "Sn", "Sn", "Sn", "Ca", "Ca", "Sn", "Sn", "Sn", "Sn", "Ca", "Sn", "Sn"], "cartesian_positions_angstrom": [[-4.939, -0.318, -17.794], [-2.359, 1.77, -17.517], [-4.416, -3.615, -17.496], [-3.109, 4.986, -17.796], [-4.523, 0.872, -14.83], [-1.221, 0.212, -14.866], [-2.142, 3.256, -14.876], [-3.661, -2.314, -14.864], [-0.01, 0.002, -11.623], [-2.525, 4.351, -11.624], [-1.26, 2.167, -11.628], [-5.04, -0.006, -11.616], [-2.53, 0.008, -11.624], [-3.779, 2.17, -11.619], [-3.783, -2.185, -11.619], [-0.005, -0.002, -10.519], [-1.264, 2.169, -10.526], [-2.52, 4.352, -10.521], [-3.777, 2.171, -10.515], [-2.527, 0.002, -10.52], [-5.044, -0.004, -10.51], [-3.781, -2.183, -10.516], [-1.267, 5.087, -10.029], [-1.265, 0.719, -10.029], [-5.037, 2.901, -10.034], [-5.045, -1.46, -10.032], [-3.785, 0.721, -10.028], [-2.518, 2.899, -10.031], [-2.518, -1.454, -10.031], [-1.26, 5.08, -8.483], [-2.527, 2.904, -8.486], [-2.52, -1.451, -8.486], [-1.259, 0.726, -8.484], [-5.038, 2.907, -8.488], [-3.782, 0.725, -8.478], [-5.036, -1.46, -8.485], [-3.782, 3.636, -7.965], [-2.52, 1.449, -7.972], [-3.781, -0.729, -7.969], [-1.258, -0.729, -7.973], [-5.04, 1.455, -7.971], [-1.263, 3.624, -7.972], [-5.036, -2.911, -7.969], [-2.522, 1.451, -6.43], [-3.78, -0.728, -6.426], [-3.781, 3.63, -6.422], [-1.26, -0.73, -6.432], [-5.036, 1.445, -6.426], [-5.041, -2.91, -6.427], [-1.266, 3.63, -6.429], [-1.264, 2.177, -5.914], [-0.001, -0.005, -5.915], [-2.522, 4.36, -5.909], [-5.041, -0.008, -5.911], [-3.781, -2.182, -5.916], [-2.517, -0.002, -5.914], [-3.779, 2.176, -5.91], [-1.26, 2.183, -4.372], [-5.035, 0.002, -4.367], [-6.299, 2.177, -4.373], [-3.772, -2.183, -4.374], [-2.517, -0.002, -4.37], [-2.519, 4.36, -4.368], [-3.779, 2.181, -4.369], [-5.03, -1.457, -3.855], [-1.262, 5.086, -3.855], [-3.774, 0.729, -3.853], [-5.041, 2.905, -3.856], [-1.257, 0.729, -3.853], [-2.521, 2.908, -3.856], [-2.515, -1.456, -3.854], [-5.036, -1.454, -2.313], [-1.259, 5.088, -2.313], [-3.777, 0.727, -2.313], [-5.036, 2.907, -2.313], [-1.259, 0.727, -2.313], [-2.518, 2.907, -2.313], [-2.518, -1.454, -2.313], [-3.777, -0.727, -1.799], [-5.036, 1.454, -1.799], [-2.518, 1.454, -1.799], [-3.777, 3.634, -1.799], [-5.036, -2.907, -1.799], [-1.259, 3.634, -1.799], [-1.259, -0.727, -1.799], [-3.777, -0.727, -0.257], [-5.036, 1.454, -0.257], [-2.518, 1.454, -0.257], [-3.777, 3.634, -0.257], [-5.036, -2.907, -0.257], [-1.259, 3.634, -0.257], [-1.259, -0.727, -0.257], [-2.518, 0.0, 0.257], [-3.777, 2.18, 0.257], [-1.259, 2.18, 0.257], [-2.518, 4.361, 0.257], [-3.777, -2.18, 0.257], [-5.036, 0.0, 0.257], [-1.259, 6.541, 0.257], [-2.518, 0.0, 1.799], [-3.777, 2.18, 1.799], [-1.259, 2.18, 1.799], [-2.518, 4.361, 1.799], [-3.777, -2.18, 1.799], [-5.036, 0.0, 1.799], [-1.259, 6.541, 1.799], [-1.259, 0.727, 2.313], [-2.518, 2.907, 2.313], [-5.036, -1.454, 2.313], [-1.259, 5.088, 2.313], [-2.518, -1.454, 2.313], [-3.777, 0.727, 2.313], [-5.036, 2.907, 2.313], [-1.264, 0.726, 3.853], [-2.51, 2.908, 3.855], [-5.036, -1.458, 3.853], [-1.26, 5.087, 3.858], [-2.519, -1.451, 3.854], [-3.778, 0.727, 3.856], [-5.036, 2.908, 3.854], [-5.036, 1.455, 4.371], [-2.518, 1.454, 4.372], [-1.26, -0.726, 4.368], [-3.78, -0.728, 4.371], [-5.039, -2.912, 4.37], [-1.252, 3.634, 4.377], [-3.774, 3.633, 4.367], [-3.779, -0.73, 5.911], [-2.519, 1.451, 5.914], [-5.04, 1.46, 5.916], [-1.265, -0.732, 5.909], [-5.035, -2.908, 5.912], [-1.259, 3.634, 5.918], [-3.778, 3.632, 5.91], [-0.01, 0.001, 6.428], [-1.259, 2.179, 6.428], [-5.033, 0.001, 6.426], [-3.776, -2.181, 6.428], [-3.776, 2.18, 6.429], [-2.52, 4.357, 6.428], [-2.522, -0.005, 6.431], [-0.001, 0.0, 7.968], [-3.781, 2.177, 7.969], [-1.258, 2.181, 7.97], [-3.778, -2.183, 7.97], [-5.037, 0.0, 7.972], [-2.516, 4.358, 7.97], [-2.518, -0.005, 7.974], [-1.259, 0.726, 8.48], [-5.038, 2.906, 8.482], [-2.519, -1.46, 8.484], [-1.26, 5.092, 8.488], [-3.774, 0.725, 8.488], [-5.034, -1.456, 8.488], [-2.52, 2.902, 8.486], [-1.26, 0.726, 10.028], [-1.258, 5.087, 10.031], [-3.775, 0.723, 10.032], [-2.519, -1.456, 10.03], [-5.036, 2.902, 10.032], [-5.039, -1.457, 10.036], [-2.519, 2.911, 10.033], [-5.034, 1.451, 10.522], [-3.778, -0.731, 10.522], [-1.26, -0.727, 10.518], [-2.516, 1.455, 10.517], [-5.036, -2.914, 10.515], [-3.782, 3.632, 10.517], [-1.26, 3.635, 10.526], [-5.034, 1.459, 11.625], [-3.783, -0.734, 11.626], [-1.27, -0.722, 11.621], [-2.509, 1.449, 11.62], [-5.037, -2.922, 11.622], [-3.782, 3.629, 11.622], [-1.253, 3.634, 11.629], [-1.874, -0.43, 14.887], [-2.395, 2.695, 14.876], [-4.707, 0.585, 14.896], [-4.296, -2.771, 14.872], [-1.775, 4.256, 17.721], [-1.034, 1.039, 17.669], [-4.353, 2.202, 17.646], [-3.593, -1.01, 17.589], [-6.183, 1.744, 20.428], [-3.106, 0.425, 20.464], [-3.589, 3.766, 20.554], [-5.712, -1.596, 20.522]]}}], "run_times": ["structure search with the learned potential PET-MAD, 2 runs (178 to 188 atoms): 1,425 to 1,823 s each on 16 vCPUs (AMD EPYC).", "r²SCAN relaxation in our DFT code, 2 runs (178 to 188 atoms): 310 to 450 s each on 16 vCPUs (Intel Xeon).", "r²SCAN single point in our DFT code, 2 runs (178 to 188 atoms): 882 to 1,017 s each on 16 vCPUs (Intel Xeon)."]}